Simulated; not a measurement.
{"formula": "ZnGa2S4", "space_group": "I-4", "property": "relaxed structure and formation energy", "method": {"name": "r²SCAN", "program": "dft", "known_error": "On compounds other than oxides and halides in our tests, it missed measured formation enthalpies by 0.06 eV per atom and volumes by 1.6% on average. Its competing phases and elements may have used one too. Put on one zero, their energies agreed within 0.13 meV per atom in nine of ten, but about one magnetic run in fifty ended in another state."}, "notes": ["A learned potential took the relaxation's first steps, and DFT finished it. No distortion of lower symmetry was looked for, except any that an order of spins or orbitals brings, so the crystal may be unstable against one.", "The hull is built from a list of measured and predicted phases of these elements, in the same method. Most of those were relaxed by a learned potential and then loosely by DFT, which in a few left the potential's cell as it was.", "A label such as Ga1 counts that element's sites, in the structure's order.", "The formation energy is relative to hcp Zn, α-Ga and orthorhombic S₈.", "The gap in r²SCAN is typically 20 to 30% too narrow, by our tests."], "values": {"formation_energy_eV_per_atom": -0.891, "energy_above_hull_meV_per_atom": 0, "cohesive_energy_eV_per_atom": 3.6, "band_gap_eV": 2.93, "gap_is_direct": true, "least_direct_gap_eV": 2.93, "density_g_per_cm3": 3.77, "volume_Å3_per_atom": 20.95, "magnetic_order": "none", "dimensions_of_bonding": 3, "is_polar": false, "nearest_neighbours_Å": {"Ga–S": 2.28, "Zn–S": 2.34}, "neighbours": {"Zn": "4 S at 2.34 Å [ZnS₄ tetrahedron]", "Ga1": "4 S at 2.29 Å [GaS₄ tetrahedron]", "Ga2": "4 S at 2.28 Å [GaS₄ tetrahedron, angles 107 to 114°]", "S": "2 Ga at 2.28 and 2.29 Å and 1 Zn at 2.34 Å"}, "shortest_distances_of_other_pairs_Å": {"Zn–Ga": 3.72, "Ga–Ga": 3.72}, "lowest_mixture_of_other_formulas": [{"formula": "Ga2S3", "space_group": "Cc", "share_of_atoms": 0.714, "formation_energy_eV_per_atom": -0.813, "structure_is_from": "the Materials Project"}, {"formula": "ZnS", "space_group": "F-43m", "share_of_atoms": 0.286, "formation_energy_eV_per_atom": -0.982, "structure_is_from": "the Materials Project"}], "energy_above_that_mixture_meV_per_atom": -30}, "measured": ["Measured: density 3.8 g/cm³ (defect chalcopyrite, structure uncertain).", "Measured: density 3.7 g/cm³."], "structure": {"cell": {"a": 5.311, "c": 10.399}, "sites": [["Zn", "2a", 0, 0, 0], ["Ga", "2b", 0, 0, 0.5], ["Ga", "2c", 0, 0.5, 0.25], ["S", "8g", 0.241, 0.2503, 0.6301]], "relaxed_in": "r²SCAN", "before_relaxation": {"source": "a calculated one from the Materials Project", "space_group": "I-4", "cell": {"a": 5.309, "c": 10.415}, "sites": [["Zn", "2a", 0, 0, 0], ["Ga", "2b", 0, 0, 0.5], ["Ga", "2c", 0, 0.5, 0.25], ["S", "8g", 0.2409, 0.2506, 0.6301]]}}, "notes_on_the_results": {"notes": ["Through its 4 S, Zn shares corners with 8 Ga. Through its 4 S, each Ga shares corners with 4 Zn and 4 Ga (Ga–S–Ga 109°).", "Another structure of this formula, one from the Materials Project in space group P-42m, lies 9 meV per atom above the crystal.", "The relaxed crystal is itself among the listed phases, one from the Materials Project, and the Materials Project or the COD lists a sample in its space group.", "No moments survive from a start with parallel spins.", "The band gap is direct, at Γ."]}, "run_times": {"relaxation_and_ground_state": ["r²SCAN single point, 2 runs (7 atoms): 9 s (75 k-points, spin-polarised) and 10 s (245 k-points) on 4 vCPUs (AMD EPYC).", "r²SCAN relaxation (7 atoms, 75 k-points, 3 steps): 9 s on 4 vCPUs (AMD EPYC).", "r²SCAN single point with band energies, 3 runs (7 atoms, 75 k-points): from 6 s (bands at 28 k-points) to 12 s (bands at 80 k-points) on 4 vCPUs (AMD EPYC), summing to 24 s.", "Together these used 3.5 vCPU-minutes."]}}